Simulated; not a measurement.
{"formula": "Li3Tb2ErSe6", "space_group": "C2/m", "property": "Bader charges", "method": {"name": "r²SCAN, with Bader's analysis of the density", "program": "our DFT code", "known_error": "In our tests on ten compounds of lanthanides with 4f in the core, our DFT code's charge on the lanthanide was 0.03 to 0.08 e higher than VASP's, and no other element's differed by more."}, "notes": ["A Bader charge is not an oxidation state: in a salt it's usually smaller, and in an alloy it also counts how the atoms share the space.", "Our own script averages the atoms' charges, and gives any maximum of the density on a bond between two like atoms of a non-metal or metalloid to those atoms.", "The remaining notes are on the crystal's structure and ground state.", "Tb and Er are calculated as trivalent, with their 4f electrons held in the core, so those moments and levels are left out. Their PAW files are pslibrary's, regenerated with an added f projector that was set by agreement with VASP.", "The gap in r²SCAN is typically 20 to 30% too narrow, by our tests."], "values": {"mean_charges_e": {"Li": 0.91, "Tb": 1.88, "Er": 1.9, "Se": -1.4}, "mean_basin_volumes_Å3": {"Li": 4.1, "Tb": 16.6, "Er": 15.4, "Se": 36.1}}, "structure": {"cell": {"a": 7.024, "b": 12.165, "c": 6.899, "beta": 109.83}, "sites": [["Li", "2a", 0, 0, 0], ["Li", "4g", 0, 0.3342, 0], ["Tb", "4h", 0, 0.1667, 0.5], ["Er", "2d", 0, 0.5, 0.5], ["Se", "4i", 0.2537, 0, 0.7508], ["Se", "8j", 0.2488, 0.335, 0.7515]], "relaxed_in": "r²SCAN", "starting_structure": "a calculated one from the Alexandria database"}, "ground_state": {"method": "r²SCAN", "program": "our DFT code", "energy_above_hull_meV_per_atom": 0, "magnetic_order_without_4f_moments": "none"}, "run_times": {"this_property": ["Our DFT code, r²SCAN single point with Bader charges (12 atoms, 135 k-points): 16 s on 4 vCPUs (AMD EPYC)."]}}